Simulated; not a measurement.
{"material": "amorphous Zr₆₂B₃₈", "nominal_atomic_percent": {"B": 38.0, "Zr": 62.0}, "how_its_cells_were_made": "The learned potential PET-MAD-S 1.6 cooled 6 melts of about 100 atoms (starting temperature 3700 to 4000 K) at 100 to 110 K/ps, with its pressure corrected to DFT's, to 45% of their starting temperature, and then to 300 K in a few ps. VASP, in r²SCAN at one k-point, without spin, then relaxed each glass's atoms and volume at 0 K. So fast a quench leaves more disorder than a real glass has, and the composition may really crystallise or unmix.", "cell": "Number 2 of 6. One cell's values scatter about the glass's.", "atoms_in_the_cell": {"B": 38, "Zr": 62}, "structure": {"method": "A learned potential's quench, relaxed in r²SCAN by VASP.", "cubic_cell_side_angstrom": 11.836, "positions_angstrom": {"B": [[10.7, 2.43, 0.08], [2.25, 2.16, 2.55], [5.29, 11.11, 9.76], [11.71, 4.34, 7.92], [11.11, 0.88, 0.86], [10.73, 11.01, 5.61], [10.21, 9.12, 11.44], [2.37, 3.68, 10.52], [3.11, 5.25, 10.95], [2.08, 3.77, 3.15], [4.64, 9.22, 4.76], [7.75, 6.12, 6.96], [1.22, 7.11, 3.01], [11.28, 0.86, 6.04], [4.47, 8.64, 0.71], [7.43, 0.44, 11.79], [0.44, 11.56, 5.05], [10.53, 7.33, 8.13], [1.7, 0.27, 9.67], [9.04, 4.75, 3.9], [6.6, 0.84, 6.8], [4.67, 10.18, 3.38], [5.88, 0.0, 11.21], [3.74, 7.51, 8.69], [4.07, 1.08, 5.08], [5.0, 8.39, 7.75], [5.53, 1.78, 5.76], [10.92, 1.45, 7.67], [6.1, 8.24, 0.68], [9.29, 5.68, 10.76], [1.0, 9.41, 9.35], [4.74, 9.64, 6.46], [11.64, 6.0, 8.14], [9.69, 3.34, 3.24], [10.85, 2.99, 8.49], [9.29, 2.31, 8.18], [4.22, 6.27, 10.02], [1.68, 7.14, 4.61]], "Zr": [[0.01, 2.8, 2.22], [8.38, 7.8, 0.42], [0.92, 11.49, 2.53], [9.63, 8.99, 6.53], [3.95, 3.68, 6.5], [9.36, 4.95, 8.46], [10.33, 0.84, 3.86], [4.78, 3.78, 9.73], [9.64, 10.7, 1.21], [3.66, 10.73, 11.76], [6.7, 5.29, 4.97], [5.87, 7.93, 3.06], [10.57, 0.96, 10.01], [6.95, 1.19, 9.32], [8.79, 1.75, 1.41], [1.35, 1.61, 11.67], [4.7, 2.96, 3.62], [8.67, 3.27, 10.68], [11.24, 7.16, 10.43], [3.56, 7.48, 6.04], [3.39, 5.73, 3.56], [1.4, 5.62, 1.04], [3.84, 1.35, 10.28], [1.33, 4.97, 5.95], [3.85, 0.47, 2.5], [0.9, 8.01, 7.45], [8.97, 7.14, 3.46], [5.99, 2.21, 0.6], [2.47, 7.9, 10.86], [7.88, 10.35, 10.55], [5.45, 8.48, 10.25], [5.99, 11.33, 4.92], [2.19, 5.48, 8.74], [7.71, 2.36, 4.3], [8.16, 7.58, 8.91], [2.8, 10.74, 5.2], [8.99, 0.3, 6.84], [0.05, 9.07, 4.48], [9.99, 6.13, 6.06], [4.6, 6.26, 0.79], [0.47, 10.48, 11.36], [3.42, 3.5, 0.93], [10.41, 3.13, 5.88], [8.78, 10.12, 4.07], [11.71, 4.13, 10.51], [9.87, 4.98, 1.22], [7.09, 4.69, 2.22], [11.39, 8.12, 1.53], [2.83, 8.8, 2.57], [5.62, 6.0, 7.98], [6.37, 10.53, 1.47], [11.61, 5.38, 3.68], [7.07, 3.17, 7.14], [0.53, 11.17, 7.58], [3.29, 10.0, 8.65], [10.37, 9.62, 9.09], [1.65, 1.85, 4.89], [4.25, 0.69, 7.45], [1.39, 2.39, 8.32], [6.83, 5.58, 10.88], [6.64, 10.3, 7.85], [6.75, 8.14, 5.83]]}}, "density": {"method": "The volume that VASP's r²SCAN gave after the learned potential's quench.", "known_error": "Against 31 measured amorphous metals it was 3% high on average, and its root-mean-square error in a change was 9%.", "g_per_cm3": 6.08}, "resistivity": {"method": "Calculated by the Kubo–Greenwood formula, in r²SCAN without spin, by our plane-wave PAW DFT code, at 500 eV on a shifted 3×3×3 mesh. The formula's delta function is broadened to a half-width of 0.1 eV at 1/e of its height. The conductivity is averaged over the axes. The structure is VASP's relaxed one, with no thermal motion, so the temperature enters only by the Fermi function. Spin–orbit coupling, localisation beyond the cell, and a real sample's impurities, voids and surfaces are left out.", "known_error": "It narrowly missed our bar on 93 measured amorphous metals with under 40% of Mn, Fe and Co. It was about 10% low on average, and the root-mean-square error of the logarithm was 26% (32% among films), against 53% for one constant. By a split made afterwards, the 71 that are based on transition metals give 21% against 28%, with 83% of clearly different pairs in the right order, where our bar is 85%. All ten that measure over 300 µΩ cm came out at 0.4 to 0.7 of that. Only one of the 93 held nitrogen, and none was a boride or phosphide of an early transition metal.", "cautions": ["Some of these results are doubtful; see the notes after them."], "at_300_k_microohm_cm": 214.0, "at_other_broadenings_microohm_cm": {"0.05 eV": 238.0, "0.2 eV": 207.0, "0.4 eV": 196.0}, "notes_on_the_results": {"cautions": ["In this cell, the program found no broadening at which the conductivity is level at 300 K.", "The ten checked alloys that were calculated at over 200 µΩ cm came out at 0.5 to 1.4 of their measured values, and mostly too low."]}}, "density_of_states": {"method": "Our sums over the same levels, in r²SCAN without spin, by our plane-wave PAW DFT code, each broadened by exp(−x²/s²) with s = 0.15 eV, and counting both spins.", "known_error": "It wasn't checked against measurements. A measured Sommerfeld coefficient is larger than the bare one, by the electrons' coupling to vibrations and spins.", "at_the_fermi_level_per_ev_and_atom": 0.63}, "run_times": ["r²SCAN ground state and Kubo–Greenwood sums in our DFT code (100 atoms): 147 s on 16 vCPUs (AMD EPYC)."]}